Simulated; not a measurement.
{"formula": "La2Rh4CuP3", "space_group": "P-4m2", "property": "orbital make-up of the electronic states", "method": {"name": "r²SCAN, with Löwdin's projections of the states", "program": "our DFT code", "known_error": "In our tests on 61 crystals, our DFT code and VASP agreed within 0.05 eV on a centre and 1 point on a share nine times in ten, but another choice of orbitals often changes a share by 10 to 60% of itself, and typically moves a centre by 0.1 eV, or by 0.3 for an early metal's d and 0.7 for a metal's p."}, "notes": ["Our DFT code projects the states on free atoms' orbitals, made orthogonal by Löwdin's method, and our own script averages over energy, so counts and shares are approximate.", "A shell's centre is the mean energy of the middle 80% of its filled states, over all its element's atoms, and its marks are the means around their 10% and 90% points. Its count includes its share of the bonds, so a formally empty shell has one too.", "Energies are from the Fermi level, and states are counted down to −12 eV, or −17 for La 5d and P 3p. A shell may have gaps between its marks, so its centre is a mean and needn't be a level. Weight in a distant band can pull a mark far out, and the centre too.", "Densities of states are of both spins, and are converged to about 5%, except beside narrow peaks and in dips. Those at the Fermi level are averaged over about 0.1 eV, so beside a steep edge they take in its tail.", "The rest of the states lies in shells that aren't named, such as most elements' outer s, or in no orbital, as between the atoms. Most metals' empty p shells aren't projected on, so their neighbours' counts and shares take in part of that weight.", "The d shell of La is wide enough to take in part of the neighbours' states, so its weight in the filled states and at the Fermi level can be too high.", "The f shell of La is empty in the free atom, so its count is mixed in from other states, and its weight in the filled states and at the Fermi level depends much on the projection."], "values": {"filled_shells": {"La 5d": {"electrons_per_atom": 2.2, "centre_eV": -3.07, "lower_mark_eV": null, "upper_mark_eV": -0.6}, "La 4f": {"electrons_per_atom": 0.2, "centre_eV": -2.24, "lower_mark_eV": -5.5, "upper_mark_eV": -0.4}, "Rh 4d": {"electrons_per_atom": 8.3, "centre_eV": -3.12, "lower_mark_eV": -5.5, "upper_mark_eV": -1.2}, "Cu 3d": {"electrons_per_atom": 9.7, "centre_eV": -3.05, "lower_mark_eV": -4.2, "upper_mark_eV": -1.5}, "P 3p": {"electrons_per_atom": 3.5, "centre_eV": -4.55, "lower_mark_eV": -6.2, "upper_mark_eV": -1.1}}, "states_at_the_fermi_level_per_eV_per_atom": 0.42, "mean_states_per_eV_per_atom_in_ranges_from_the_fermi_level": {"−1.5 to 0 eV": 0.61, "−0.3 to 0 eV": 0.32, "0 to 0.3 eV": 0.65, "0 to 1.5 eV": 0.49}, "shares_at_the_fermi_level_percent": {"Rh 4d": 50, "La 5d": 18, "P 3p": 18, "Cu 3d": 3, "La 4f": 3, "the rest": 8}, "states_at_the_fermi_level_per_eV_per_atom_of_its_element": {"La 5d": 0.38, "La 4f": 0.059, "Rh 4d": 0.53, "Cu 3d": 0.13, "P 3p": 0.25}}, "structure": {"cell": {"a": 4.141, "c": 9.861}, "sites": [["La", "2g", 0, 0.5, 0.2587], ["Rh", "1a", 0, 0, 0], ["Rh", "1b", 0.5, 0.5, 0], ["Rh", "2g", 0, 0.5, 0.6298], ["Cu", "1c", 0.5, 0.5, 0.5], ["P", "1d", 0, 0, 0.5], ["P", "2g", 0, 0.5, 0.8656]], "relaxed_in": "r²SCAN", "starting_structure": "a calculated one from the Alexandria database"}, "ground_state": {"method": "r²SCAN", "program": "our DFT code", "energy_above_hull_meV_per_atom": 50, "magnetic_order": "none"}, "notes_on_the_results": {"notes": ["Part of La 5d lies far down, among the s bands, which pull its lower mark down to −8.5 eV, so that isn't given as a value.", "Within 1.5 eV of the Fermi level the density of states, per eV and atom and averaged over about 0.1 eV, is highest (0.84) at the lower end of that range. Within 1.5 eV of the Fermi level it is lowest (0.31) at −0.20 eV."]}, "run_times": {"this_property": ["Our DFT code, r²SCAN single point with density of states (10 atoms, 324 k-points, 1,792-point k-mesh for the density of states): 28 s on 16 vCPUs (AMD EPYC)."]}}